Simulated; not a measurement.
{"formula": "LaHICl", "space_group": "P6_3mc", "property": "spin–orbit splittings at the band edges", "method": {"name": "r²SCAN with spin–orbit coupling", "program": "dft", "known_error": "In our tests on 11 semiconductors with no atom heavier than tellurium, r²SCAN's split-off energies were typically 5% under the measured ones (in Carrier and Wei, arXiv:cond-mat/0403409), while its gaps are usually too narrow, and its spin splittings have had only one test against measurement (Sakano et al., arXiv:1205.3005)."}, "notes": ["The bands, and so the gap, were made self-consistent with spin–orbit coupling, with no atom moved.", "Coordinates of k are in the reciprocal axes of the conventional cell.", "The remaining notes are on the crystal's structure and ground state.", "The gap of a halide in r²SCAN+rVV10 is typically 25 to 35% too narrow, by our tests.", "With spin–orbit coupling a gap in r²SCAN+rVV10 is usually too narrow, so it needn't be nearer the real one than the gap without."], "values": {"r²SCAN_gap_without_the_coupling_eV": 3.76, "r²SCAN_gap_with_the_coupling_eV": 3.51, "valence_top_at": "near k = (0.06, 0.03, 0)", "conduction_bottom_at": "near k = (0.01, 0, 0)", "conduction_spin_splitting_meV": 6, "conduction_spin_splitting_coefficient_α_eV_Å": 0.13}, "structure": {"cell": {"a": 4.132, "c": 14.163}, "sites": [["La", "2a", 0, 0, 0], ["H", "2b", "1/3", "2/3", 0.0037], ["I", "2b", "1/3", "2/3", 0.6573], ["Cl", "2b", "1/3", "2/3", 0.3794]], "relaxed_in": "r²SCAN+rVV10", "starting_structure": "a calculated one from the Open Quantum Materials Database"}, "ground_state": {"method": "r²SCAN+rVV10", "program": "dft", "energy_above_hull_meV_per_atom": 3, "magnetic_order": "none"}, "notes_on_the_results": {"notes": ["Without the coupling, neither edge is a threefold level that lies clear of the other bands, so no split-off energy is given.", "Spins at the valence edge: none of the next 3 levels has a spin opposed to the edge's, so no splitting is given. The edge lies 0.129 Å⁻¹ from Γ, where time reversal makes them meet, and 35 meV higher than the band there. At Γ the level is fourfold, or nearly, so no one linear coefficient describes it.", "Spins at the conduction edge: the band's two branches lie 6.2 meV apart. The edge lies 0.024 Å⁻¹ from Γ, where time reversal makes them meet, and 1.7 meV lower than the band there. Near Γ they part by 2αk, with a linear coefficient α of 0.13 eV Å across [0 0 1] and next to nothing along it. The spins circle round the point at right angles to k, in Rashba's pattern. Their component along any one axis makes up at most 50% of their squared length, with each direction of k weighted by its splitting squared. Rashba's pattern makes up 100% of the spins' squared length, with the same weights."]}, "run_times": {"this_property": ["r²SCAN single point, 2 runs (8 atoms): 8 s (72 k-points) and 19 s (243 k-points) on 4 vCPUs (Intel Xeon).", "r²SCAN single point with band energies, 3 runs (8 atoms, 72 k-points): from 13 s (bands at 10 k-points) to 22 s (bands at 47 k-points) on 4 vCPUs (Intel Xeon), summing to 49 s.", "r²SCAN+SOC single point with band energies (8 atoms, 72 k-points, with a search for the band edges over many further k-points): 25 s on 16 vCPUs (Intel Xeon).", "Together these used 12 vCPU-minutes."]}}